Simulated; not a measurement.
{"fragment": "CH3CH2C", "formula": "C3H5", "face": "Ir(211)", "about": "Part of a network of reactions for the thermal atomic layer deposition of Ir on itself. The slab was cut from the crystal at rev-vdW-DF2's lattice (a = 3.859 Å), and is 8.5 Å thick, with its lowest 50% of atoms held. It has (111) terraces three atoms wide, between (100) steps. In rev-vdW-DF2's tests of this slab with Cl, CO and an adatom, a finer k-mesh than the energies' moved an energy of adsorption by up to 0.008 eV (0.4%), a wider cell (where the site was the same) by 0.009 eV (0.5%), and more held layers by 0.02 eV (1.2%), where the percentages are of those energies' mean size.", "method": "Plane-wave PAW DFT. rev-vdW-DF2 made the structures and vibrations, from starts that learned potentials proposed, and r²SCAN+rVV10, optB88-vdW and RPBE are single points on those structures. optB88-vdW is close kin to rev-vdW-DF2, so their agreement shows little, and RPBE has no dispersion, so it binds large fragments too weakly. A star marks what is adsorbed. Each fragment is alone in its cell on a clean face, where a film that grows is crowded and rough. Energies are electronic, with no zero-point energy unless they say so. The slab is Ir72, with its lowest 36 atoms held, in a cell of 1.09 nm² by 25 Å, with a dipole correction. Its k-mesh is 2×2 shifted for structures and 3×3 shifted for energies, which are extrapolated from a Gaussian smearing of 0.2 eV. Each energy had a search for lower electronic states. rev-vdW-DF2's also tested for a magnet, and the other methods have spin only where it found one. Free molecules and solids were relaxed in rev-vdW-DF2 too, in cells and meshes of their own, and each method has one cutoff for them and the slab. Atoms count as bonded within 1.22 times the sum of their covalent radii plus 0.1 Å, and hollows of different stacking aren't told apart. Wavenumbers are with the slab held still, so by the reduced mass the stretch of a bond to one of its atoms is too low, by up to about half where that atom is much the lighter.", "search": "The learned potential PET-MAD relaxed 112 starts, which were made by docking it at random sites. It then tried 64 changes to the lowest. Another learned potential relaxed 144 more starts. DFT relaxed 5 of the proposed structures.", "known_errors": ["Against 9 binding energies of H, O and small molecules on Ru, Rh and Ir, derived from measurements, the mean absolute error was 0.33 eV (29% of the mean size) in rev-vdW-DF2, 0.49 (43%) in r²SCAN+rVV10, 0.33 (29%) in optB88-vdW and 0.29 (25%) in RPBE. In rev-vdW-DF2, all of them were too strong. RPBE's error is mostly that of NH₃ and two alkanes, which it binds too weakly or not at all. In rev-vdW-DF2, 7 differences between them of over 0.2 eV (0.61 on average) were 25% off, and 100% had the right sign. So rev-vdW-DF2 missed our pass mark (0.2 eV and 25%, with differences under 50% off and 85% right in sign). Trends between faces are barely tested. No measured case had a halogen, a precursor or a large ligand, or was on Mo or a compound.", "A random 75 early fragments were searched again, about three times as hard and from another seed. In rev-vdW-DF2 that found a state over 0.1 eV lower (3% of a mean formation energy) in 6 of them, by at most 0.8 eV. The larger ones among them had had about 50 to 65 starts on PET-MAD, where later ones have 112."], "first_starts_that_became_something_else_on_PET-MAD": {"CH3CHCH*": 1}, "formation_energy_eV": {"reaction": "3 CH4(g) → CH3CH2C* + 3.5 H2(g)", "rev-vdW-DF2": 1.25, "r²SCAN+rVV10": 1.37, "optB88-vdW": 1.28, "RPBE": 2.2, "range": "0.95 eV, 62% of their mean size (0.12 eV without RPBE)", "signs": "agree"}, "in_rev-vdW-DF2": {"bonded": "C to 3 Ir", "bonds_to_the_slab_Å": {"C1–Ir(s)": [2.02, 2.02, 2.06]}, "own_bonds_Å": {"C1–C2": 1.5, "C2–H3": 1.1, "C2–H4": 1.1, "C2–C5": 1.53, "C5–H6": 1.1, "C5–H7": 1.1, "C5–H8": 1.1}, "bader_charge_e": -0.25, "bader_charges_e": {"C1": -0.4, "C2": 0.06, "H3": 0.02, "H4": 0.03, "C5": 0.03, "H6": 0.0, "H7": 0.01, "H8": 0.0}, "work_function_eV": {"clean": 5.53, "with_it": 5.1}, "d_band_centre_of_the_bonded_atoms_when_clean_eV": -2.03, "largest_move_of_a_slab_atom_Å": 0.09, "wavenumbers_cm-1": "38 101 129 240 246 384 432 555 750 916 1023 1023 1079 1221 1258 1352 1395 1433 1442 2908 2939 2942 3006 3017", "poses_and_their_eV_above_it_on_the_structures_mesh": [["C to 3 Ir", 0.0], ["C to 3 Ir", 0.03], ["C to 2 Ir", 0.08]], "structure_Å": "C1 0.00 0.00 1.02; C2 -0.33 -0.38 2.44; H3 0.33 0.21 3.11; H4 -1.36 -0.05 2.65; C5 -0.18 -1.87 2.74; H6 -0.41 -2.07 3.80; H7 -0.86 -2.47 2.12; H8 0.85 -2.22 2.53; Ir(s) -0.75 -0.91 -0.66; Ir(s) -0.42 1.72 0.06; Ir(s) 1.77 -0.07 0.06"}, "run_times": ["a search for a fragment's poses with the learned potential PET-MAD (80 atoms): 392 s on 16 vCPUs (Intel Xeon).", "relaxations with a learned potential, and not DFT (80 atoms): 11 s on one shared H100.", "rev-vdW-DF2 relaxation of a slab, 6 runs (72 to 80 atoms): 37 to 725 s each on 16 vCPUs (AMD EPYC, Intel Xeon).", "rev-vdW-DF2 single point on a slab, with a search for lower electronic states, 3 runs (72 to 80 atoms): 23 to 320 s each on 16 vCPUs (AMD EPYC).", "r²SCAN+rVV10 single point on a slab, with a search for lower electronic states, 2 runs (72 to 80 atoms): 120 to 699 s each on 16 vCPUs (AMD EPYC, Intel Xeon).", "optB88-vdW single point on a slab, with a search for lower electronic states, 2 runs (72 to 80 atoms): 48 to 310 s each on 16 vCPUs (AMD EPYC, Intel Xeon).", "RPBE single point on a slab, with a search for lower electronic states, 2 runs (72 to 80 atoms): 37 to 132 s each on 16 vCPUs (AMD EPYC, Intel Xeon).", "rev-vdW-DF2 force constants of an adsorbate by finite differences in the DFT code, 2 runs (80 atoms): 768 to 893 s each on 16 vCPUs (AMD EPYC, Intel Xeon)."]}